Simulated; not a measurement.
{"formula": "Ag2BeSnSe4", "space_group": "I-4", "property": "vacancy", "of": {"defect": "Sn vacancy", "ends_as": "another defect, in which one Be atom has moved into the empty site", "charge": 0}, "method": {"name": "r²SCAN+rVV10 supercell, relaxed in a fixed cell", "program": "dft", "known_error": "In 25 pure metals the vacancy's energy was 0.3 eV from the measured one on average and up to 1.1 eV off, and five vacancies other than O's in compounds with a gap were 0.2 to 1.1 eV too low; no alloy or metallic compound was checked, and of magnetic compounds only two oxides, whose O vacancies were 0.3 and 0.9 eV too high."}, "notes": ["It is in a supercell of 64 atoms that repeats every 11.9 Å.", "In the compound the chemical potential of Sn is at most its element's, and wherever it is lower, the vacancy costs less by as much.", "This functional tends to spread holes that may really be localised, with a distortion and a deep level, and no starting structure was made to localise a single one.", "Only the neutral defect was calculated, though in a crystal with a gap a charged one may cost less.", "The values leave out spin–orbit coupling.", "The remaining notes are on the crystal's structure and ground state.", "r²SCAN+rVV10 puts Cu's and Ag's filled d levels too high, so such a compound's gap is typically 0.6 to 1.1 eV too narrow, and can close."], "caution": "Some of these results are doubtful; see the notes after them.", "structure": {"cell": {"a": 5.965, "c": 10.844}, "sites": [["Ag", "2a", 0, 0, 0], ["Ag", "2c", 0, 0.5, 0.25], ["Be", "2b", 0, 0, 0.5], ["Sn", "2d", 0, 0.5, 0.75], ["Se", "8g", 0.2159, 0.227, 0.6127]], "relaxed_in": "r²SCAN+rVV10", "starting_structure": "a calculated one from the Alexandria database"}, "values": {"formation_energy_with_its_atom_put_in_its_element_eV": 3.38, "the_same_with_no_atom_moved_eV": 4.9, "element_as": "grey Sn (space group Fd-3m)", "change_of_net_moment_muB": 0.0}, "ground_state": {"method": "r²SCAN+rVV10", "program": "dft", "energy_above_hull_meV_per_atom": 15, "magnetic_order": "none"}, "notes_on_the_results": {"notes": ["Relaxing moves the nearest atoms: 4 Se by 0.07 to 0.86 Å inwards. That counts only the distance from the site, and the whole move is up to 1.42 Å. One Be atom has left its own site and ends in the empty one. The distances that shorten by 0.4 Å or more, to under 3.6 Å, are 1 Be–Se from 4.94 to 2.14 Å, 1 Be–Se from 4.81 to 2.15 Å, 1 Se–Se from 4.18 to 2.44 Å, 1 Ag–Ag from 4.03 to 3.44 Å and 1 Be–Se from 6.21 to 2.89 Å. One further Be atom moves by 4.0 Å.", "The crystal's gap in r²SCAN+rVV10 is 0.87 eV, and the vacancy leaves 2.0 holes in the valence band or near it. Electrons or holes crowd the band of so small a cell, and an estimate of that, 0.10 eV, has been taken off the energy. Even so, the vacancy's energy can lie 0.5 eV from a lone one's.", "A learned potential (PET-OMat) gave DFT its first guess. It also pushed the atoms around this vacancy to look for other minima, and the lowest that it reached in that way led DFT to a higher form. Five further starting structures for DFT had a new bond or two between the vacancy's anions, or one anion moved into the empty site. Those gave no clearly lower form. The potential also relaxed nearby atoms of other elements into the empty site. Only its lowest result was a further starting structure for DFT, with one Be moved in from 4.0 Å away. That led to the lowest form, in which that Be ends 0.6 Å from the site. A form with the site still empty could persist behind a barrier, which wasn't calculated. Such a search can miss a still lower form. Also relaxed: the same site from a pushed guess, 0.23 eV higher (its largest move is Se's 1.93 Å and its shortest new contact is Se–Se at 2.41 Å); the same site from a starting structure with an anion in the empty site, 0.62 eV higher (its largest move is Se's 3.14 Å, its shortest new contact is Se–Se at 2.47 Å and its highest filled level lies about 0.4 eV above the valence band); the same site from a starting structure with bonded anions, 0.70 eV higher (its largest move is Se's 0.88 Å and its shortest new contact is Se–Se at 2.57 Å); the same site from a starting structure with bonded anions, 0.73 eV higher; the same site from its first guess, 0.77 eV higher. Part of that comparison is only on the relaxation's coarser k-points."]}, "run_times": {"this_property": ["The learned potential PET-OMat, relaxations of a supercell with a vacancy (63 atoms, 1 defect position): 50 s on 16 vCPUs (AMD EPYC).", "r²SCAN+rVV10 relaxation in a fixed cell, 9 runs (63 atoms, 2×2×2 k-mesh): from 49 s (9 steps) to 2.3 min (11 steps) on 16 vCPUs (AMD EPYC), summing to 13 min.", "r²SCAN+rVV10 single point, 20 runs (63 atoms): from 22 s (2×2×2 k-mesh) to 2.3 min (2×2×2 k-mesh, spin-polarised) on 16 vCPUs, summing to 20 min.", "r²SCAN+rVV10 single point (8 atoms, 4×4×4 k-mesh): 8 s on 4 vCPUs (Intel Xeon).", "r²SCAN+rVV10 relaxation in a fixed cell, 2 runs (2×2×2 k-mesh): 2.9 min (64 atoms, 7 steps) and 8.2 min (63 atoms, 17 steps) on 16 vCPUs (Intel Xeon).", "r²SCAN+rVV10 single point, 3 runs (63 atoms): from 2.4 min to 5.0 min (both of those: 2×2×2 k-mesh, spin-polarised) on 16 vCPUs (Intel Xeon), summing to 12 min.", "r²SCAN+rVV10 single point, 2 runs (63 atoms, 2×2×2 k-mesh, spin-polarised): 6.3 to 7.7 min each on 4 vCPUs (Intel Xeon).", "Together these used 16 vCPU-hours.", "Its runs, timed or not, include those on the perfect crystal, but not any shared ones behind its element's energy.", "Besides those, the learned potential PET-OMat, relaxations with an atom of another element moved into the empty site: 3 min on 16 vCPUs (Intel Xeon), for 64 vacancies at once."]}}